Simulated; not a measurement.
{"formula": "Ti4Au3Al2", "space_group": "C2/m", "property": "Bader charges", "method": {"name": "r²SCAN, with Bader's analysis of the density", "program": "our DFT code", "known_error": "In our tests on over 100 crystals, our DFT code's and VASP's mean charges of an element differed by 0.01 e in the median, and by about 0.3 e at most, in perchlorates, where our DFT code's match a calculation with all the electrons."}, "notes": ["Sites are numbered by element in the order of the structure's list, and are given only where an element's atoms differ by 0.05 e or more.", "A Bader charge is not an oxidation state: in a salt it's usually smaller, and in an alloy it also counts how the atoms share the space.", "Our own script averages the atoms' charges, and gives any maximum of the density on a bond between two like atoms of a non-metal or metalloid to those atoms.", "Electrons between the atoms, as in an electride, count as an atom's unless the density has a maximum there.", "The values leave out spin–orbit coupling.", "The remaining notes are on the crystal's structure and ground state.", "r²SCAN can give a metal moments that are too large, or that the real one lacks, and can choose the wrong order."], "values": {"mean_charges_e": {"Ti": 1.04, "Au": -1.97, "Al": 0.86}, "charges_of_unlike_sites_e": {"Ti1": 1.14, "Ti2": 0.95, "Au1": -1.91, "Au2": -2.0}, "mean_basin_volumes_Å3": {"Ti": 12.2, "Au": 25.9, "Al": 11.2}}, "structure": {"cell": {"a": 9.96, "b": 4.404, "c": 6.99, "beta": 103.53}, "sites": [["Ti", "4i", 0.1117, 0, 0.6682], ["Ti", "4i", 0.3339, 0, 0.9983], ["Au", "2a", 0, 0, 0], ["Au", "4i", 0.4132, 0, 0.6266], ["Al", "4i", 0.2054, 0, 0.3022]], "relaxed_in": "r²SCAN", "starting_structure": "a calculated one from the Alexandria database"}, "ground_state": {"method": "r²SCAN", "program": "our DFT code", "energy_above_hull_meV_per_atom": 87, "magnetic_order": "antiferromagnetic"}, "run_times": {"this_property": ["Our DFT code, r²SCAN single point with Bader charges (18 atoms, 360 k-points, spin-polarised): 3.4 min on 16 vCPUs (Intel Xeon)."]}}